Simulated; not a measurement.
{"formula": "Hg2V2O7", "space_group": "Pnma", "property": "orbital make-up of the electronic states", "method": {"name": "r²SCAN, with Löwdin's projections of the states", "program": "our DFT code", "known_error": "In our tests on 61 crystals, our DFT code and VASP agreed within 0.05 eV on a centre and 1 point on a share nine times in ten, but another choice of orbitals often changes a share by 10 to 60% of itself, and typically moves a centre by 0.1 eV, or by 0.3 for an early metal's d and 0.7 for a metal's p."}, "notes": ["Our DFT code projects the states on free atoms' orbitals, made orthogonal by Löwdin's method, and our own script averages over energy, so counts and shares are approximate.", "A shell's centre is the mean energy of the middle 80% of its filled states, over all its element's atoms, and its marks are the means around their 10% and 90% points. Its count includes its share of the bonds, so a formally empty shell has one too.", "What a shell has below the lowest energy that is counted, as in the 2s bands of N, O and F, is left out, so its count can be short.", "Energies are from the valence-band top, and states are counted down to −12 eV, or −17 for Hg 5d. A shell may have gaps between its marks, so its centre is a mean and needn't be a level. Weight in a distant band can pull a mark far out, and the centre too.", "The shares of the highest filled and the lowest empty state are means over any states that are degenerate with them. Those within 0.3 eV can differ, since a flatter band nearby can outweigh that state.", "These states are calculated without spin–orbit coupling, which would split Hg 5d.", "The remaining notes are on the crystal's structure and ground state.", "The gap in r²SCAN is typically 20 to 30% too narrow, by our tests."], "caution": "Some of these results are doubtful; see the notes after them.", "structure": {"cell": {"a": 7.138, "b": 3.605, "c": 21.87}, "sites": [["Hg", "4c", 0.0339, 0.25, 0.1276], ["Hg", "4c", 0.227, 0.25, 0.7524], ["V", "4c", 0.0244, 0.25, 0.3819], ["V", "4c", 0.2954, 0.25, 0.9802], ["O", "4c", 0.0934, 0.25, 0.9456], ["O", "4c", 0.1262, 0.25, 0.4713], ["O", "4c", 0.2248, 0.25, 0.3416], ["O", "4c", 0.2564, 0.25, 0.0565], ["O", "4c", 0.3594, 0.25, 0.1719], ["O", "4c", 0.4714, 0.25, 0.9059], ["O", "4c", 0.4722, 0.25, 0.7014]], "relaxed_in": "r²SCAN", "starting_structure": "a measured one from the Crystallography Open Database"}, "values": {"filled_shells": {"Hg 5d": {"electrons_per_atom": 9.8, "centre_eV": -4.88, "lower_mark_eV": -6.0, "upper_mark_eV": -2.4}, "V 3d": {"electrons_per_atom": 2.9, "centre_eV": -3.56, "lower_mark_eV": -5.4, "upper_mark_eV": -1.5}, "O 2p": {"electrons_per_atom": 4.8, "centre_eV": -2.71, "lower_mark_eV": -5.4, "upper_mark_eV": -0.7}}, "shares_within_0.3_eV_of_the_valence_band_top_percent": {"O 2p": 75, "Hg 5d": 15, "V 3d": 3, "the rest": 6}, "shares_within_0.3_eV_of_the_conduction_band_bottom_percent": {"V 3d": 15, "O 2p": 15, "Hg 5d": 4, "the rest": 66}, "shares_of_the_highest_filled_state_percent": {"O 2p": 74, "Hg 5d": 13, "V 3d": 4, "the rest": 8}, "shares_of_the_lowest_empty_state_percent": {"V 3d": 15, "O 2p": 13, "Hg 5d": 4, "the rest": 69}}, "ground_state": {"method": "r²SCAN", "program": "our DFT code", "energy_above_hull_meV_per_atom": 0, "magnetic_order": "none"}, "notes_on_the_results": {"notes": ["The rest of the states lies in shells that aren't named, such as most elements' outer s, or in no orbital, as between the atoms. At the conduction-band bottom it is so large that the named shells are a poor description. Most metals' empty p shells aren't projected on, so their neighbours' counts and shares take in part of that weight."]}, "run_times": {"this_property": ["Our DFT code, r²SCAN single point with density of states (44 atoms, 84 k-points, 360-point k-mesh for the density of states): 97 s on 16 vCPUs (AMD EPYC)."]}}